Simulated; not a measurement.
{"formula": "Ca4Au3Al", "space_group": "Pmm2", "property": "electric field gradients and quadrupole couplings", "method": {"name": "r²SCAN", "program": "dft", "known_error": "These runs use's own PAW data, which differ from the ground state's."}, "notes": ["The gradients are for atoms at rest. Vzz is the tensor's principal value of largest size. A coupling is the size of eQVzz/h, for the isotope's tabulated quadrupole moment Q (Stone, IAEA, INDC(NDS)-0833, 2021). A site's number counts its element's sites in the structure's order.", "Spin–orbit coupling is left out, which can move the gradients at and beside Au. In our tests it moved some heavy elements' by next to nothing, and Bi's in Bi₂Se₃ by over half."], "caution": "Some of these results are doubtful; see the notes after them.", "structure": {"cell": {"a": 4.078, "b": 4.502, "c": 11.271}, "sites": [["Ca", "1a", 0, 0, 0], ["Ca", "1b", 0, 0.5, 0.2995], ["Ca", "1c", 0.5, 0, 0.5074], ["Ca", "1d", 0.5, 0.5, 0.7847], ["Au", "1a", 0, 0, 0.7269], ["Au", "1b", 0, 0.5, 0.5689], ["Au", "1c", 0.5, 0, 0.2103], ["Al", "1d", 0.5, 0.5, 0.087]], "relaxed_in": "r²SCAN", "starting_structure": "a calculated one from the Alexandria database"}, "values": {"sites": {"Ca1": {"Vzz_1e21_V_per_m2": 0.44, "asymmetry": 0.25, "isotope": "43Ca", "quadrupole_coupling_size_MHz": 0.438, "highest_NQR_line_MHz": 0.093}, "Ca2": {"Vzz_1e21_V_per_m2": 0.44, "asymmetry": 0.08, "isotope": "43Ca", "quadrupole_coupling_size_MHz": 0.432, "highest_NQR_line_MHz": 0.092}, "Ca3": {"Vzz_1e21_V_per_m2": 0.66, "asymmetry": 0.81, "isotope": "43Ca", "quadrupole_coupling_size_MHz": 0.654, "highest_NQR_line_MHz": 0.13}, "Ca4": {"Vzz_1e21_V_per_m2": 0.44, "asymmetry": 0.69, "isotope": "43Ca", "quadrupole_coupling_size_MHz": 0.436, "highest_NQR_line_MHz": 0.089}, "Au1": {"Vzz_1e21_V_per_m2": 13.7, "asymmetry": 0.53, "Vzz_axis": "along a", "isotope": "197Au", "quadrupole_coupling_size_MHz": 182, "highest_NQR_line_MHz": 95.0}, "Au2": {"Vzz_1e21_V_per_m2": 12.5, "asymmetry": 0.53, "Vzz_axis": "along a", "isotope": "197Au", "quadrupole_coupling_size_MHz": 165, "highest_NQR_line_MHz": 86.3}, "Au3": {"Vzz_1e21_V_per_m2": 26.8, "asymmetry": 0.7, "Vzz_axis": "along a", "isotope": "197Au", "quadrupole_coupling_size_MHz": 355, "highest_NQR_line_MHz": 191}, "Al": {"Vzz_1e21_V_per_m2": 2.22, "asymmetry": 0.04, "isotope": "27Al", "quadrupole_coupling_size_MHz": 7.86, "highest_NQR_line_MHz": 2.36}}}, "ground_state": {"method": "r²SCAN", "program": "dft", "energy_above_hull_meV_per_atom": 58, "magnetic_order": "none"}, "notes_on_the_results": {"notes": ["By Löwdin's projections in the DFT code, Au1's d orbitals hold 9.72 electrons, and dxy + dx²−y² − (dxz + dyz)/2 − dz² is −0.01, with z along the axis of Vzz; Au2's d orbitals hold 9.71 electrons, and dxy + dx²−y² − (dxz + dyz)/2 − dz² is −0.01, with z along the axis of Vzz; Au3's d orbitals hold 9.65 electrons, and dxy + dx²−y² − (dxz + dyz)/2 − dz² is −0.05, with z along the axis of Vzz. These counts move charge from anions to cations, so they compare only between sites with like neighbours, and to about 0.03 electron. A positive imbalance makes Vzz more positive, but uneven p orbitals, which aren't counted, often outweigh it.", "The gradient at Au1, Au2 and Au3 is less sure than the known error says. Those of linear gold(I) were 11 to 38% too small, and those of square-planar gold(III) up to 1.9 mm/s off, most of all where the measured one is near zero.", "At Ca1, Ca2, Ca3, Ca4 and Al, a coarser mesh of k-points may change the gradient by up to a quarter, or by 0.04 × 10²¹ V/m² where it is small.", "Where the asymmetry is near 1, Vzz's sign and axis say little."]}, "run_times": {"this_property": ["r²SCAN single point with electric field gradients (8 atoms, 1,820 k-points): 3.3 min on 4 vCPUs (Intel Xeon).", "r²SCAN single point with electric field gradients on a coarser k-mesh as a check (8 atoms, 880 k-points): 56 s on 4 vCPUs (Intel Xeon).", "r²SCAN single point (8 atoms, 432 k-points): 43 s on 4 vCPUs (AMD EPYC).", "Together these used 20 vCPU-minutes."]}}